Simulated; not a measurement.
{"formula": "VBO4", "space_group": "I-4", "property": "large polarons", "method": {"name": "r²SCAN, by Fröhlich's model and Feynman's solution of it, from the band masses, the Born charges and the vibrations at Γ", "program": "dft", "known_error": "In our tests on six simple semiconductors and halides, the electrons' coupling lay within 20% of the value that follows from measurements in five (listed by Devreese, arXiv:cond-mat/0004497) and was half of it in CuCl (whose measured phonon we took from memory), and holes, edges of d or f bands and compounds of Pb, Bi or Po weren't tested."}, "notes": ["Masses are in electron masses, at the polar phonons' energy from each band edge, and α is the Fröhlich coupling. The model leaves out short-range forces, which can trap a carrier whatever its α.", "Here k is in the reciprocal vectors of the cell that is given.", "The remaining notes are on the crystal's structure and ground state.", "In our tests on thirteen oxides of pentavalent V, the gap in r²SCAN was from 13% narrower than the measured one to 30% wider, and more often wider."], "caution": "The crystal's structure or ground state is in some doubt; see the notes after the results.", "values": {"electron_frohlich_coupling": 3.5, "electron_polaron_binding_meV": null, "electron_polaron_mass_m_e": null, "hole_frohlich_coupling": 3.16, "hole_polaron_binding_meV": null, "hole_polaron_mass_m_e": null, "mean_longitudinal_polar_phonon_meV": 128}, "structure": {"cell": {"a": 4.823, "c": 7.226}, "sites": [["V", "2a", 0, 0, 0], ["B", "2c", 0, 0.5, 0.25], ["O", "8g", 0.0997, 0.2727, 0.1342]], "relaxed_in": "r²SCAN", "starting_structure": "a calculated one from the Materials Project"}, "ground_state": {"method": "r²SCAN", "program": "dft", "energy_above_hull_meV_per_atom": 17, "magnetic_order": "none"}, "notes_on_the_results": {"notes": ["ε∞ is 3.43 and ε₀ is 7.36, and 1/ε∞ − 1/ε₀, as a mean over directions, is 0.156. The longitudinal polar modes that screen most lie at about 139 meV.", "Electrons, at Γ: the conductivity mass is 4.1, and α uses ⟨√m⟩² = 4.6. Summed over the polar modes, α is 3.50, and with a mean phonon of 128 meV the length √(ħ/2mω) is 2.5 Å. The polaron is bound by 471 meV, and its mass is 9.1. The polaron's binding and mass count as no value, and α is rough, since the length is too short for a model that treats the crystal as a continuum. Another valley at a point near k = (0.1, 0.54, 0), 0.07 eV further from the gap, is left out.", "Holes, at Γ: the conductivity mass is 3.6, and α uses ⟨√m⟩² = 3.8, over 2 bands. Summed over the polar modes, α is 3.16, and with a mean phonon of 128 meV the length √(ħ/2mω) is 2.8 Å. The polaron is bound by 423 meV, and its mass is 7.3. The bands' mixing, which is left out, would make the polaron heavier. By direction and band, the masses run from about 1.3 to 13 or more, so one mass stands for them only roughly. The polaron's binding and mass count as no value, and α is rough, since the length is too short for a model that treats the crystal as a continuum.", "The remaining notes are on the crystal's structure and ground state.", "Learned potentials relaxed some other structures of this formula and put them higher, and DFT didn't calculate them, so one may still be lower."]}, "run_times": {"this_property": ["r²SCAN DFPT Γ-point phonons, permittivity and Born charges with their ground state (6 atoms, 5×5×5 k-mesh, further k-points of its own for the field's response): 10 s on 16 vCPUs (Intel Xeon).", "r²SCAN single point with band energies, 7 runs (6 atoms, 5×5×5 k-mesh): from 5 s (bands at 15 k-points) to 9 s (bands at 49 k-points) on 4 vCPUs (Intel Xeon), summing to 44 s.", "Together these used 5.6 vCPU-minutes."]}}